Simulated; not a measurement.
{"formula": "TaCu2Zn", "space_group": "P4/mmm", "property": "relaxed structure and formation energy", "method": {"name": "r²SCAN", "program": "dft", "known_error": "On alloys and other crystals with few anions or none in our tests, it missed measured formation enthalpies by 0.05 eV per atom and volumes by 1.5% on average. Its competing phases and elements may have used any of our builds. Put on one zero, their energies agreed within 0.13 meV per atom in nine of ten, but about one magnetic run in fifty ended in another state."}, "notes": ["A learned potential took the relaxation's first steps, and DFT finished it. No distortion of lower symmetry was looked for, except any that an order of spins or orbitals brings, so the crystal may be unstable against one.", "The values with spin–orbit coupling rest on a further run, with no atom moved. All the others leave it out.", "The hull is built from a list of measured and predicted phases of these elements, in the same method. Most of those were relaxed by a learned potential and then loosely by DFT, which in a few left the potential's cell as it was.", "In our tests the cohesive energies of 22 transition metals missed by 0.4 eV per atom on average, and a compound carries its elements' errors in proportion.", "The states at the Fermi level are averaged over about 0.1 eV.", "The formation energy is relative to bcc Ta, fcc Cu and hcp Zn.", "Our list of phases has no other structure of this formula, so none was compared."], "values": {"formation_energy_eV_per_atom": -0.003, "energy_above_hull_meV_per_atom": 74, "cohesive_energy_eV_per_atom": 4.31, "band_gap_eV": 0.0, "states_at_fermi_level_per_eV_per_atom": 0.62, "unenhanced_sommerfeld_coefficient_mJ_per_K2_per_mol_of_atoms": 1.46, "density_g_per_cm3": 11.38, "volume_Å3_per_atom": 13.62, "magnetic_order": "none", "formation_energy_with_spin_orbit_eV_per_atom": -0.002, "band_gap_with_spin_orbit_eV": 0.0, "states_at_fermi_level_with_spin_orbit_per_eV_per_atom": 0.62, "dimensions_of_bonding": 3, "is_polar": false, "nearest_neighbours_Å": {"Cu–Zn": 2.53, "Ta–Cu": 2.74}, "neighbours": {"Ta": "8 Cu at 2.74 Å and 4 Ta at 2.80 Å [cuboctahedron]", "Cu": "4 Zn at 2.53 Å, 4 Ta at 2.74 Å and 4 Cu at 2.80 Å", "Zn": "8 Cu at 2.53 Å and 4 Zn at 2.80 Å [distorted cuboctahedron]"}, "shortest_distances_of_other_pairs_Å": {"Ta–Zn": 3.46}, "lowest_mixture_of_other_formulas": [{"formula": "Cu3Zn", "space_group": "Pm-3m", "share_of_atoms": 0.667, "formation_energy_eV_per_atom": -0.076, "structure_is_by_analogy": true}, {"formula": "Ta4Zn3", "space_group": "P6/mmm", "share_of_atoms": 0.194, "formation_energy_eV_per_atom": -0.128, "structure_is_from": "Alexandria"}, {"formula": "Ta", "space_group": "P-42_1m", "share_of_atoms": 0.139, "formation_energy_eV_per_atom": -0.01, "lies_below_the_elements_reference": true, "structure_is_from": "the Materials Project"}], "energy_above_that_mixture_meV_per_atom": 74}, "structure": {"cell": {"a": 2.804, "c": 6.927}, "sites": [["Ta", "1a", 0, 0, 0], ["Cu", "2h", 0.5, 0.5, 0.2721], ["Zn", "1b", 0, 0, 0.5]], "relaxed_in": "r²SCAN", "before_relaxation": {"source": "a calculated one from the Alexandria database", "space_group": "P4/mmm", "cell": {"a": 2.775, "c": 7.337}, "sites": [["Ta", "1a", 0, 0, 0], ["Cu", "2h", 0.5, 0.5, 0.2665], ["Zn", "1b", 0, 0, 0.5]]}}, "notes_on_the_results": {"notes": ["No lower state came from starting with parallel or opposed spins."]}, "run_times": {"relaxation_and_ground_state": ["The learned potential PET-MAD, first guess at the structure, which DFT may not use (4 atoms): 16 s on 4 vCPUs (AMD EPYC).", "r²SCAN single point, 12 runs: from 5 s (4 atoms, 192 k-points, spin-polarised) to 13 s (8 atoms, 300 k-points, spin-polarised, light settings) on 4 vCPUs (AMD EPYC), summing to 94 s.", "r²SCAN relaxation (4 atoms, 726 k-points, 6 steps): 11 s on 4 vCPUs (AMD EPYC).", "r²SCAN relaxation (4 atoms, 3,888 k-points, 7 steps): 17 s on 16 vCPUs (AMD EPYC).", "r²SCAN single point with band energies (4 atoms, 784 k-points, bands at 355 k-points): 10 s on 4 vCPUs (AMD EPYC).", "r²SCAN single point with density of states (4 atoms, 3,600 k-points): 19 s on 4 vCPUs (AMD EPYC).", "r²SCAN+SOC single point with density of states (4 atoms, 3,600 k-points): 19 s on 16 vCPUs (AMD EPYC).", "Together these used 20 vCPU-minutes."]}}